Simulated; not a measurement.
{"formula": "ZrTiO4", "space_group": "P2_1/c", "property": "electric field gradients and quadrupole couplings", "method": {"name": "r²SCAN", "program": "dft", "known_error": "In our tests on 74 crystals, 83 quadrupole couplings of various elements lay typically 10% from the measured ones, and within 25% four times in five, though small ones can be far off."}, "notes": ["The gradients are for atoms at rest. Vzz is the tensor's principal value of largest size. A coupling is the size of eQVzz/h, for the isotope's tabulated quadrupole moment Q (Stone, IAEA, INDC(NDS)-0833, 2021). A site's number counts its element's sites in the structure's order.", "The remaining notes are on the crystal's structure and ground state.", "The gap in r²SCAN is typically 20 to 30% too narrow, by our tests."], "caution": "Some of these results are doubtful; see the notes after them.", "structure": {"cell": {"a": 5.624, "b": 4.756, "c": 5.64, "beta": 112.87}, "sites": [["Zr", "2a", 0, 0, 0], ["Ti", "2d", 0.5, 0, 0.5], ["O", "4e", 0.164, 0.1785, 0.365], ["O", "4e", 0.3621, 0.7042, 0.6685]], "relaxed_in": "r²SCAN", "starting_structure": "a calculated one from the Alexandria database"}, "values": {"sites": {"Zr": {"Vzz_1e21_V_per_m2": 9.62, "asymmetry": 0.49, "isotope": "91Zr", "quadrupole_coupling_size_MHz": 41.0, "highest_NQR_line_MHz": 11.8}, "Ti": {"Vzz_1e21_V_per_m2": -2.81, "asymmetry": 0.83, "Vzz_axis": "at 21° to its shortest bond (to O)", "isotope": "49Ti", "quadrupole_coupling_size_MHz": 16.8, "highest_NQR_line_MHz": 3.34}, "O1": {"Vzz_1e21_V_per_m2": 1.58, "asymmetry": 0.76, "isotope": "17O", "quadrupole_coupling_size_MHz": 0.978, "highest_NQR_line_MHz": 0.269}, "O2": {"Vzz_1e21_V_per_m2": 2.92, "asymmetry": 0.65, "isotope": "17O", "quadrupole_coupling_size_MHz": 1.8, "highest_NQR_line_MHz": 0.506}}}, "ground_state": {"method": "r²SCAN", "program": "dft", "energy_above_hull_meV_per_atom": 60, "magnetic_order": "none"}, "notes_on_the_results": {"notes": ["Where the asymmetry is near 1, Vzz's sign and axis say little.", "The remaining notes are on the crystal's structure and ground state.", "Another structure of this formula, one from Alexandria in space group P2/c, lies 55 meV per atom below the crystal."]}, "run_times": {"this_property": ["r²SCAN single point with electric field gradients (12 atoms, 256 k-points): 10 s on 4 vCPUs (AMD EPYC)."]}}